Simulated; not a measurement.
{"formula": "CuAl2O4", "space_group": "I4_1/amd", "property": "relaxed structure and formation energy", "method": {"name": "r²SCAN", "program": "dft", "known_error": "On oxides and halides in our tests, it missed measured formation enthalpies by 0.07 eV per atom and volumes by 1% on average. Its competing phases and elements may have used any of our builds. Put on one zero, their energies agreed within 0.13 meV per atom in nine of ten, but about one magnetic run in fifty ended in another state."}, "notes": ["The hull is built from a list of measured and predicted phases of these elements, in the same method. Most of those were relaxed by a learned potential and then loosely by DFT, which in a few left the potential's cell as it was.", "In our tests the cohesive energies of 22 transition metals missed by 0.4 eV per atom on average, and a compound carries its elements' errors in proportion.", "The formation energy is relative to fcc Cu, fcc Al and O₂ molecules.", "Its gap is called direct or indirect in the zone of the magnetic cell, which is twice as large as the crystal's primitive cell and folds its bands.", "r²SCAN can choose the wrong magnetic order, or give one to a crystal that really has none."], "caution": "Some of these results are doubtful; see the notes after them.", "values": {"formation_energy_eV_per_atom": -2.518, "energy_above_hull_meV_per_atom": 65, "cohesive_energy_eV_per_atom": 5.72, "band_gap_eV": 0.48, "gap_is_direct": false, "least_direct_gap_eV": 0.61, "density_g_per_cm3": 4.62, "volume_Å3_per_atom": 9.33, "magnetic_order": "antiferromagnetic", "kind_of_order_is_decided_in_this_method": true, "net_moment_μB_per_formula_unit": 0.0, "dimensions_of_bonding": 3, "is_polar": false, "nearest_neighbours_Å": {"Al–O": 1.9, "Cu–O": 1.95}, "neighbours": {"Cu": "4 O at 1.95 Å [CuO₄ tetrahedron, angles 105 to 120°]", "Al": "6 O (2 at 1.90 and 4 at 1.92 Å) [AlO₆ octahedron, angles 81 to 99°]", "O": "3 Al (1 at 1.90 and 2 at 1.92 Å) and 1 Cu at 1.95 Å"}, "shortest_distances_of_other_pairs_Å": {"Al–Al": 2.81, "Cu–Al": 3.21, "Cu–Cu": 3.49}, "lowest_mixture_of_other_formulas": [{"formula": "Al2O3", "space_group": "R-3c", "share_of_atoms": 0.714, "formation_energy_eV_per_atom": -3.308, "structure_is_from": "the Materials Project"}, {"formula": "CuO", "space_group": "C2/c", "share_of_atoms": 0.286, "formation_energy_eV_per_atom": -0.771, "structure_is_from": "the Materials Project"}], "energy_above_that_mixture_meV_per_atom": 65}, "measured": ["Measured on CuAl2O4 (spinel, Fd-3m): density 4.6 g/cm³ (X-ray density).", "Measured on CuAl2O4 (spinel, Fd-3m): density 4.55 g/cm³ (X-ray density).", "Measured on CuAl2O4 (spinel, Fd-3m): density 4.625 g/cm³ (X-ray density).", "Measured on CuAl2O4 (Fd-3m): formation enthalpy -1823 kJ/mol (298 K).", "Measured on CuAl2O4 (Fd-3m): formation enthalpy -1823 kJ/mol, or -2.6984 eV/atom (298 K).", "Measured on Al2CuO4 (Fd-3m): volume 9.40 Å³/atom (diffraction)."], "structure": {"origin_choice": 2, "cell": {"a": 5.853, "c": 7.624}, "sites": [["Cu", "4a", 0, 0.75, 0.125], ["Al", "8d", 0, 0, 0.5], ["O", "16h", 0, 0.0379, 0.2531]], "relaxed_in": "r²SCAN", "before_relaxation": {"source": "a calculated one from the Open Quantum Materials Database", "space_group": "I4_1/amd", "origin_choice": 2, "cell": {"a": 5.833, "c": 7.712}, "sites": [["Cu", "4a", 0, 0.75, 0.125], ["Al", "8d", 0, 0, 0.5], ["O", "16h", 0, 0.0365, 0.2549]]}}, "notes_on_the_results": {"notes": ["DFT reaches this structure both by itself and after a learned potential has taken the relaxation's first steps. No distortion of lower symmetry was looked for, except any that an order of spins or orbitals brings, so the crystal may be unstable against one.", "Through its 4 O, Cu shares corners with 12 Al. Through its 6 O, Al shares edges with 6 Al, and corners with 6 Cu.", "Another structure of this formula, one from the Materials Project in space group Cm, is level with the crystal, and has nearly the same volume.", "Another structure of this formula, one from the Materials Project in space group Fd-3m, lies 10 meV per atom above the crystal.", "Without a U, the gap in r²SCAN of a compound with moments on an open d shell can be several times too narrow."]}, "run_times": {"relaxation_and_ground_state": ["The learned potential PET-MAD, first guess at the structure, which DFT may not use (14 atoms): 12 s on 4 vCPUs (Intel Xeon).", "r²SCAN single point, 6 runs (14 atoms): from 7 s (75 k-points, spin-polarised) to 16 s (192 k-points, spin-polarised, light settings) on 4 vCPUs (AMD EPYC), summing to 58 s.", "r²SCAN single point, 7 runs (spin-polarised): from 7 s (28 atoms, 96 k-points, light settings) to 20 s (28 atoms, 360 k-points) on 16 vCPUs, summing to 75 s.", "r²SCAN relaxation, 2 runs (14 atoms, spin-polarised): 7 s (5×5×5 k-mesh, 5 steps) and 8 s (7×7×7 k-mesh, 7 steps) on 16 vCPUs (AMD EPYC).", "r²SCAN single point with band energies, 2 runs (28 atoms, 360 k-points, spin-polarised): 22 s (bands at 38 k-points) and 36 s (bands at 157 k-points) on 16 vCPUs (AMD EPYC).", "Together these used 44 vCPU-minutes."]}}